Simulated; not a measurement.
{"formula": "AgInO2", "space_group": "R-3m", "property": "the gap in a hybrid that is tuned to an exact condition in this crystal", "method": {"name": "an optimally tuned hybrid, starting from the crystal as relaxed in r²SCAN", "program": "Our DFT code; Quantum ESPRESSO 7.5 and the patched development version 8.0dev_s227 for the tuning; Wannier90 4.0.3", "run_in": "an optimally tuned hybrid with spin–orbit coupling", "in_general": "It is a PBE-based variant of Wing et al.'s hybrid (arXiv:2012.03278). Exact exchange has a share 1/ε∞ at long range. At short range it is tuned until removing an electron from a valence Wannier function costs its level's depth. Elements beyond Ni bring spin–orbit coupling. On 16 simple solids' measured cells, ours missed measured gaps by 0.13 eV on average, 0.4 at worst, allowing for omitted zero-point motion. Quantum ESPRESSO gives the energies, Wannier90 the function, pydefect the images' term and our DFT code the bands. Our own scripts find the share and the function's level and spread, and take spin–orbit coupling and off-mesh edges from a simpler hybrid.", "caveats": ["With r²SCAN's permittivity in place of a hybrid's, this version's gaps lay 0.1 eV under the published method's on average in 16 solids, and 0.3 eV under at most."]}, "notes": ["The crystal as relaxed in r²SCAN was calculated, with no atom moved, in a hybrid based on PBE whose share of exact exchange changes smoothly with the distance between electrons, from one value to another, and is half-way at 1.3 Å. That distance, set by a range parameter of 0.2 per bohr, is held fixed. Quantum ESPRESSO and Wannier90 tuned the share, and our DFT code gave the bands."], "caution": "Some of these results are doubtful; see the notes after them.", "structure": {"cell": {"a": 3.284, "c": 18.951}, "sites": [["Ag", "3a", 0, 0, 0], ["In", "3b", 0, 0, 0.5], ["O", "6c", 0, 0, 0.11]], "relaxed_in": "r²SCAN", "starting_structure": "a measured one from the Crystallography Open Database"}, "values": {"band_gap_by_the_optimally_tuned_hybrid_in_eV": 2.5, "excess_of_the_least_direct_gap_over_the_band_gap_by_the_optimally_tuned_hybrid_in_eV": 0.94, "tuned_share_of_exact_exchange_at_short_range_in_%": 35.3, "spread_of_the_Wannier_function_that_it's_tuned_on_in_Å²": 0.91}, "notes_on_the_results": {"notes": ["At long range the share is 19.7%, the inverse of the electronic permittivity, which by perturbation theory in r²SCAN is 5.08, the mean of the principal values 4.86, 5.19 and 5.19.", "The share at short range was tuned on a Wannier function of the topmost isolated valence bands (11 per formula unit). Of the functions nearest to Ag, which make up 46% of the levels near the valence top, it had the highest mean level in a first trial. Its centre is at Ag, and its spread is 0.91 Å². The functions nearest to O make up 54%, and tuning on one of them could move the gap by a few tenths of an eV or more.", "In exact theory, taking an electron out of the highest filled level costs just that level's depth. A solid's bands are too spread out to show whether a hybrid obeys this, so it is asked of the function. In a cell of 28 atoms, with 0.55 eV added for the hole's periodic images, taking the electron out cost 0.33 eV more than the depth at a share of 28%, and 0.03 eV less than the depth at a share of 36%. A straight line through those gives the tuned share, 35.3%. An error of a tenth in the images' term would move that by 1.2 points.", "Band gap in the tuned hybrid, with spin–orbit coupling: 2.50 eV, indirect, from a point near k = (0.16, 0.42, 1) to Γ. The least direct gap is 3.45 eV, at Γ. Without the coupling the band gap is 2.51 eV. Here k is in the reciprocal axes of the conventional cell."]}, "run_times": {"this_calculation": ["Our DFT code, r²SCAN DFPT permittivity and Born charges with their ground state (4 atoms, 256 k-points, 256-point k-mesh for the density and further k-points of its own for the field's response): 15 s on 4 vCPUs (AMD EPYC).", "pydefect, image-charge correction: 2 s on 4 vCPUs (AMD EPYC).", "Our DFT code, PBE-based global hybrid single point (4 atoms, 256 k-points): 16 s on 16 vCPUs (AMD EPYC).", "Our DFT code, PBE-based global hybrid single point with band energies (4 atoms, 256 k-points, bands at 3 k-points): 26 s on 16 vCPUs (Intel Xeon).", "Our DFT code, range-separated hybrid single point (4 atoms, 256 k-points): 13 s on 16 vCPUs (Intel Xeon).", "Our DFT code, r²SCAN+SOC single point with band energies (4 atoms, 256 k-points, with a search for the band edges over many further k-points): 6 s on 4 vCPUs (AMD EPYC).", "Our DFT code, PBE-based global hybrid+SOC single point with band energies (4 atoms, 256 k-points, bands at 2 k-points): 2.1 min on 16 vCPUs (Intel Xeon)."]}}